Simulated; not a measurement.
{"formula": "Ba2YTaS6", "space_group": "R-3m", "property": "orbital make-up of the electronic states", "method": {"name": "r²SCAN+rVV10, with Löwdin's projections of the states", "program": "our DFT code", "known_error": "In our tests on 61 crystals, our DFT code and VASP agreed within 0.05 eV on a centre and 1 point on a share nine times in ten, but another choice of orbitals often changes a share by 10 to 60% of itself, and typically moves a centre by 0.1 eV, or by 0.3 for an early metal's d and 0.7 for a metal's p."}, "notes": ["Our DFT code projects the states on free atoms' orbitals, made orthogonal by Löwdin's method, and our own script averages over energy, so counts and shares are approximate.", "A shell's centre is the mean energy of the middle 80% of its filled states, over all its element's atoms, and its marks are the means around their 10% and 90% points. Its count includes its share of the bonds, so a formally empty shell has one too.", "Energies are from the valence-band top, and states are counted down to −17 eV. A shell may have gaps between its marks, so its centre is a mean and needn't be a level. Weight in a distant band can pull a mark far out, and the centre too.", "The shares of the highest filled and the lowest empty state are means over any states that are degenerate with them. Those within 0.3 eV can differ, since a flatter band nearby can outweigh that state.", "The rest of the states lies in shells that aren't named, such as most elements' outer s, or in no orbital, as between the atoms. Most metals' empty p shells aren't projected on, so their neighbours' counts and shares take in part of that weight.", "The empty d shell of Ba is projected on for the shares, and not for the counts.", "The d shells of Ba and Y are wide enough to take in part of the neighbours' states, so their weight in the filled states can be too high.", "These states are calculated without spin–orbit coupling, which would split Ba 5p and Ta 5d."], "caution": "The crystal's structure or ground state is in some doubt; see the notes after the results.", "values": {"filled_shells": {"Ba 5p": {"electrons_per_atom": 6.0, "centre_eV": -12.94, "lower_mark_eV": -13.4, "upper_mark_eV": -12.1}, "Y 4d": {"electrons_per_atom": 2.0, "centre_eV": null, "lower_mark_eV": null, "upper_mark_eV": -1.3}, "Ta 5d": {"electrons_per_atom": 3.5, "centre_eV": null, "lower_mark_eV": null, "upper_mark_eV": -2.4}, "S 3p": {"electrons_per_atom": 4.9, "centre_eV": -2.29, "lower_mark_eV": -4.1, "upper_mark_eV": -0.7}}, "shares_within_0.3_eV_of_the_valence_band_top_percent": {"S 3p": 95, "Ba 5d": 2, "Ta 5d": 1, "the rest": 2}, "shares_within_0.3_eV_of_the_conduction_band_bottom_percent": {"Ta 5d": 49, "Y 4d": 21, "S 3p": 19, "Ba 5d": 4, "the rest": 6}, "shares_of_the_highest_filled_state_percent": {"S 3p": 99, "the rest": 1}, "shares_of_the_lowest_empty_state_percent": {"Ta 5d": 51, "Y 4d": 26, "S 3p": 14, "Ba 5d": 3, "the rest": 6}}, "structure": {"cell": {"a": 6.977, "c": 37.166}, "sites": [["Ba", "6c", 0, 0, 0.1338], ["Ba", "6c", 0, 0, 0.2993], ["Y", "6c", 0, 0, 0.4137], ["Ta", "3a", 0, 0, 0], ["Ta", "3b", 0, 0, 0.5], ["S", "18h", 0.1616, 0.8384, 0.0379], ["S", "18h", 0.1665, 0.8335, 0.4616]], "relaxed_in": "r²SCAN+rVV10", "starting_structure": "a calculated one from the Alexandria database"}, "ground_state": {"method": "r²SCAN+rVV10", "program": "our DFT code", "energy_above_hull_meV_per_atom": 99, "magnetic_order": "none"}, "notes_on_the_results": {"notes": ["Part of Y 4d lies far down, among the s bands, which pull its lower mark down to −12.1 eV, and can pull its centre too, which comes out at −4.02 eV, so neither is given as a value.", "Part of Ta 5d lies far down, among the s bands, which pull its lower mark down to −10.7 eV, and can pull its centre too, which comes out at −4.14 eV, so neither is given as a value.", "The highest energy at which Ba 5p holds most of the states is −12.55 eV, with no empty range between that and the next filled states.", "The remaining notes are on the crystal's structure and ground state.", "At its size, the gap in r²SCAN+rVV10 is typically 20 to 40% too narrow, by our tests, and can be under half the real one."]}, "run_times": {"this_property": ["Our DFT code, r²SCAN+rVV10 single point with density of states, 2 runs (20 atoms, 5×5×5 k-mesh, 10×10×10 k-mesh for the density of states): 66 s to 2.1 min each on 16 vCPUs (Intel Xeon).", "Of these, the runs added for the analysis of the shells (methods run: r²SCAN+rVV10) used 18 vCPU-minutes.", "Of these, the runs added for the analysis of the band edges (methods run: r²SCAN+rVV10) used 34 vCPU-minutes.", "A calculation may also rest on runs that weren't added for it."]}}